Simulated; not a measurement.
{"formula": "MnSiO3", "space_group": "P2_1/c", "property": "barrier to an ion's migration", "of": {"ion": "Mn", "charge": 2, "mechanism": "vacancy", "path": "the easiest that leads in all three directions"}, "method": {"name": "r²SCAN+U (U = 1.7 eV on Mn) in a supercell, on paths from nudged elastic bands in the learned potential PET-OMat", "program": "The DFT code, with UPET 0.3.1 and ASE 3.30 for the paths", "known_error": ""}, "notes": ["The barrier is the least energy, above the lowest form of one isolated vacancy, at which the hops that were found join into one network in three directions. The energy to make the vacancy, its binding to other defects, and zero-point motion are left out.", "The potential's own figures and the size corrections come from structures that the learned potential PET-OMat relaxed and DFT didn't. The potential was trained on PBE, and has no notion of charge.", "Each energy has its own size correction, for the strain between the defect and its periodic copies, which the potential finds in a cell of 320 atoms. By a sum over point charges, the charge's interaction with its copies makes the barrier too high by about 1.7 eV divided by the static permittivity, which wasn't calculated.", "An element's sites are numbered in the order in which the structure lists them.", "The search follows a limited number of forms and hops, and can miss a lower path.", "Fixed settings of the search for hops, unless a run says otherwise: BFGS relaxes the defect's forms to 0.015 eV/Å or for 150 steps, whichever comes first. Each hop is first relaxed halfway along, in up to 5 of the roomiest ways past the atoms in between. Only hops that may bear on a barrier, and a few more, get a band, by one of those ways. Another way gets one only if its middle lies below that band's top, so a lower way can be missed. A band starts with 5 to 9 images between its ends, and has springs of 1 eV/Å² and the improved tangent. FIRE moves it to 0.3 eV/Å or for 25 steps, and then, with its top image climbing and looser limits for the others, to 0.04 eV/Å or for 80 steps. A band that passes a resting place is split there. A top image that hasn't settled is then moved on its own, by BFGS. A hop is given up if its ends relax to other places, if over 0.12 eV/Å is left on its top image, or if an atom jumps over 2.2 Å between images. In a larger cell BFGS relaxes each form and saddle to 0.01 eV/Å or for 110 steps, with a saddle kept from moving along its unstable mode, or along its band if none is found. It counts as lost there if its fastest atom's distance to one of its 4 nearest neighbours changes by over 0.3 Å. Any band still running 120 minutes into the search is stopped, and so is any relaxation at 180 minutes.", "Fixed settings of the denser bands in PET-OMat: up to 12 hops that still have no saddle, and may decide the easiest path or the barrier that was asked for, get such bands from two starts, and keep the lower. Those have 7 to 35 images between their ends, whatever number the run has set, and springs of 5 eV/Å². FIRE moves them whole for up to 250 steps, and only then do their top images climb, by BFGS. They are given up 220 minutes into the search, and in this potential the search's other two limits on time are 180 minutes longer than usual.", "Fixed settings of DFT's correction of a hop: it takes up to 10 quasi-Newton steps, which start from the potential's force constants and move no atom over 0.2 Å. They end once the next is predicted to change the energy by under 0.02 eV, or 0.06 after the last that is allowed, and that change is added. A saddle whose first forces reach 0.15 eV/Å (rms) is also tested by a step off it, if any step is left.", "The remaining notes are on the crystal's structure and ground state.", "The measured crystal that matches it was made under high pressure, and may be only metastable at normal pressure.", "In our tests on oxides of divalent Mn or Ni, the gap in r²SCAN with a U was mostly too narrow, by up to 1.8 eV.", "r²SCAN+U can choose the wrong magnetic order, or give one to a crystal that really has none."], "caution": "Some of these results are doubtful; see the notes after them.", "values": {"barrier_in_all_three_directions_eV": 2.51, "hops_calculated_in_DFT": [{"between": "Mn1 and Mn1", "length_Å": 4.83, "saddle_above_the_lowest_form_eV": 2.15}, {"between": "Mn1 and Mn1", "length_Å": 4.81, "saddle_above_the_lowest_form_eV": 2.51}], "neighbours_of_the_moving_ion": {"at_the_limiting_saddle": "2 O at 1.94 Å, 2 more O at 2.34 to 2.38 Å and 2 Si at 2.43 Å", "nearest_other_atom_there": "O at 2.63 Å", "nearest_O_there_had_they_not_moved": "1.65 to 1.70 Å", "nearest_O_when_it_is_on_its_lattice_site": "4 at 2.05 to 2.17 Å"}, "size_correction_in_the_barrier_eV": -0.15, "by_the_learned_potential_alone": {"barrier_in_all_three_directions_eV": 2.53, "energies_along_the_limiting_hop_without_size_correction_eV": [0.0, 0.31, 0.8, 1.56, 2.28, 2.68, 2.27, 1.58, 0.87, 0.31, 0.0], "limiting_hop_bows_by_Å": 0.5}}, "structure": {"cell": {"a": 9.616, "b": 9.234, "c": 5.318, "beta": 102.89}, "sites": [["Mn", "4e", 0.2481, 0.0122, 0.4797], ["Mn", "4e", 0.249, 0.649, 0.4836], ["Si", "4e", 0.0505, 0.1653, 0.8004], ["Si", "4e", 0.4552, 0.1628, 0.2414], ["O", "4e", 0.1013, 0.213, 0.1081], ["O", "4e", 0.1225, 0.6593, 0.77], ["O", "4e", 0.1297, 0.0182, 0.7548], ["O", "4e", 0.3722, 0.6615, 0.1945], ["O", "4e", 0.3801, 0.0071, 0.2187], ["O", "4e", 0.3968, 0.2404, 0.4792]], "relaxed_in": "r²SCAN+U (U = 1.7 eV on Mn)", "starting_structure": "a measured one from the Crystallography Open Database"}, "ground_state": {"method": "r²SCAN+U", "program": "dft", "energy_above_hull_meV_per_atom": 0, "magnetic_order": "antiferromagnetic"}, "notes_on_the_results": {"notes": ["The supercell has 80 atoms and repeats every 9.9 Å, with the crystal's lattice held. The vacancy is made by removing Mn²⁺, against a uniform background charge, so no polaron goes with it.", "As the potential relaxes it, without DFT, the vacancy is lowest at Mn1. It is 0.58 eV higher at Mn2.", "The path also needs 2 other kinds of hop, with lower saddles, which this calculation left to the potential.", "The supercell's net moment is 5.0 μB with the vacancy at rest, and 5.0 at the saddle, where the moving Mn has 3.9. Each was started from one pattern of spins, and other states of the spins or orbitals, which weren't searched, could shift the barrier. Hops that differ only in the spins of their two sites count as one, so another of them may be lower.", "On the potential's vacancy and saddle, r²SCAN+U found forces of 0.92 eV/Å (rms). Relaxing them in r²SCAN+U moved atoms by up to 0.24 Å. That took 3 steps for the vacancy and 3 steps for the saddle.", "Of 17 candidate hops, the potential has a finished band for 9. With no correction for the cell's size, it has the limiting hop's top at 2.68 eV. The lowest hops that this calculation left to the potential are one from Mn1 to Mn2, of 3.03 Å in the bc plane, with its top at 0.99 eV; one from Mn1 to Mn2, of 3.06 Å in the bc plane, at 1.02 eV; one from Mn1 to Mn2, of 3.35 Å along b, at 1.91 eV. Those with no finished band include one from Mn1 to Mn2, of 5.19 Å, whose roughly relaxed middle lies at 3.31 eV.", "No barrier is given for the easiest path, since DFT didn't settle the saddle in 10 steps from the learned potential's structure.", "For such a defect a potential can be much farther from DFT than for a simple ion in a salt. To the potential this lattice is squeezed, with a mean pressure of 3.7 GPa, which can shift its own values. PET-OMat learned the oxides and fluorides of Mn with a Hubbard U. PET-OMat takes no spins as input, and learned mostly from parallel ones.", "In the supercell the potential has 1.02 eV for the saddle that limits its own easiest path, and on the same structures, with no atom moved, a second potential, MACE-MPA-0, has 0.96 eV."]}, "run_times": {"this_property": ["The learned potential PET-OMat, relaxations and nudged elastic bands for a vacancy's hops, then single points of the smaller cell in MACE-MPA-0 (79 atoms, at least 9 paths, minima and saddles relaxed again with 319 atoms): 18 min on 16 vCPUs (AMD EPYC).", "The learned potential PET-OMat, finite-difference Hessian to precondition DFT's steps, 3 runs (79 atoms): 50 to 53 s each on 4 vCPUs (AMD EPYC), summing to 2.5 min.", "r²SCAN+U single point, 13 runs (79 atoms, 1 k-point, spin-polarised, charged cell): 34 to 42 s each on 4 vCPUs (AMD EPYC), summing to 8.3 min.", "Together these used 5.4 vCPU-hours."]}}